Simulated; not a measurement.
{"series": "A free film of monoclinic (P2₁/c) Hf0.5Zr0.5O2 with (-111) faces, 5 layers of cations thick, at its crystal's own lattice, with n × (O added as a peroxide) on each face of the cell", "what_changes": "the number n", "about": "These values are gathered from the members' own records, and the series may have further members that aren't given here. A pair of members is compared in the methods that have both. The methods disagree on it if two put it in opposite orders, each by more than any stated margin, and it's otherwise too close to tell if one is within that margin. Signs are counted likewise. A percentage is null where the mean size is within the margin. Agreement between methods doesn't show that they're right.", "quantities": [{"quantity": "the mean surface energy of its two faces, against free O2 at 0 K, in J/m²", "methods_and_checks": ["Single points, in VASP unless another code is named, on r²SCAN+rVV10 structures that the learned potential PET-MAD searched, at 0 K with static nuclei. One-shot HSE06 is HSE06's energy and levels on r²SCAN+rVV10's orbitals, without self-consistency. It hasn't been checked against measurements. A search with twice the effort, from another seed, found a lower form, by over 0.02 J/m², in 3 of 34 films with an ending or moved ions that keep their phase. The largest gain was 0.09 J/m², or 8% of their mean surface energy. The records give the forms so found, but a film with no such start may have missed as much."], "members": [{"member": "n = 1", "r²SCAN+rVV10": 1.487, "r²SCAN": 1.292, "PBEsol": 1.165, "LDA": 1.263, "one-shot HSE06": 1.218}, {"member": "n = 4", "r²SCAN+rVV10": 2.252, "r²SCAN": 2.187, "PBEsol": 1.857, "LDA": 1.616, "one-shot HSE06": 2.276}], "agreement": {"margin": 0.02, "all methods": {"on_each_member's_sign": {"agree": 2, "disagree": 0}, "on_each_pair's_order": {"agree": 1, "disagree": 0}}, "r²SCAN against r²SCAN+rVV10": {"on_each_member's_sign": {"agree": 2, "disagree": 0}, "on_each_pair's_order": {"agree": 1, "disagree": 0}, "mean_difference": -0.13, "mean_absolute_difference_as_percent_of_the_mean_size": 7.0, "mean_absolute_difference_in_changes_between_members_as_percent_of_their_mean_size": 17.0}, "PBEsol against r²SCAN+rVV10": {"on_each_member's_sign": {"agree": 2, "disagree": 0}, "on_each_pair's_order": {"agree": 1, "disagree": 0}, "mean_difference": -0.358, "mean_absolute_difference_as_percent_of_the_mean_size": 19.2, "mean_absolute_difference_in_changes_between_members_as_percent_of_their_mean_size": 9.5}, "LDA against r²SCAN+rVV10": {"on_each_member's_sign": {"agree": 2, "disagree": 0}, "on_each_pair's_order": {"agree": 1, "disagree": 0}, "mean_difference": -0.43, "mean_absolute_difference_as_percent_of_the_mean_size": 23.0, "mean_absolute_difference_in_changes_between_members_as_percent_of_their_mean_size": 53.9}, "one-shot HSE06 against r²SCAN+rVV10": {"on_each_member's_sign": {"agree": 2, "disagree": 0}, "on_each_pair's_order": {"agree": 1, "disagree": 0}, "mean_difference": -0.123, "mean_absolute_difference_as_percent_of_the_mean_size": 7.8, "mean_absolute_difference_in_changes_between_members_as_percent_of_their_mean_size": 38.3}}}, {"quantity": "the film's energy over the compound's usual crystal, against free O2 at 0 K, in meV per cation", "methods_and_checks": ["Single points, in VASP unless another code is named, on r²SCAN+rVV10 structures that the learned potential PET-MAD searched, at 0 K with static nuclei. One-shot HSE06 is HSE06's energy and levels on r²SCAN+rVV10's orbitals, without self-consistency. It hasn't been checked against measurements. A search with twice the effort, from another seed, found a lower form, by over 0.02 J/m², in 3 of 34 films with an ending or moved ions that keep their phase. The largest gain was 0.09 J/m², or 8% of their mean surface energy. The records give the forms so found, but a film with no such start may have missed as much."], "members": [{"member": "n = 1", "r²SCAN+rVV10": 408.2, "r²SCAN": 354.6, "PBEsol": 319.8, "LDA": 346.7, "one-shot HSE06": 334.3}, {"member": "n = 4", "r²SCAN+rVV10": 617.9, "r²SCAN": 600.2, "PBEsol": 509.6, "LDA": 443.3, "one-shot HSE06": 624.7}], "agreement": {"margin": 3.0, "all methods": {"on_each_member's_sign": {"agree": 2, "disagree": 0}, "on_each_pair's_order": {"agree": 1, "disagree": 0}}, "r²SCAN against r²SCAN+rVV10": {"on_each_member's_sign": {"agree": 2, "disagree": 0}, "on_each_pair's_order": {"agree": 1, "disagree": 0}, "mean_difference": -35.6, "mean_absolute_difference_as_percent_of_the_mean_size": 6.9, "mean_absolute_difference_in_changes_between_members_as_percent_of_their_mean_size": 17.1}, "PBEsol against r²SCAN+rVV10": {"on_each_member's_sign": {"agree": 2, "disagree": 0}, "on_each_pair's_order": {"agree": 1, "disagree": 0}, "mean_difference": -98.3, "mean_absolute_difference_as_percent_of_the_mean_size": 19.2, "mean_absolute_difference_in_changes_between_members_as_percent_of_their_mean_size": 9.5}, "LDA against r²SCAN+rVV10": {"on_each_member's_sign": {"agree": 2, "disagree": 0}, "on_each_pair's_order": {"agree": 1, "disagree": 0}, "mean_difference": -118.0, "mean_absolute_difference_as_percent_of_the_mean_size": 23.0, "mean_absolute_difference_in_changes_between_members_as_percent_of_their_mean_size": 53.9}, "one-shot HSE06 against r²SCAN+rVV10": {"on_each_member's_sign": {"agree": 2, "disagree": 0}, "on_each_pair's_order": {"agree": 1, "disagree": 0}, "mean_difference": -33.5, "mean_absolute_difference_as_percent_of_the_mean_size": 7.9, "mean_absolute_difference_in_changes_between_members_as_percent_of_their_mean_size": 38.5}}}, {"quantity": "the film's gap, in eV", "methods_and_checks": ["Single points, in VASP unless another code is named, on r²SCAN+rVV10 structures that the learned potential PET-MAD searched, at 0 K with static nuclei. One-shot HSE06 is HSE06's energy and levels on r²SCAN+rVV10's orbitals, without self-consistency. The crystals' ionisation energies in HSE06, one-shot or self-consistent, against 9 from photoemission on oxides and GaN: 7% off on average (our mark is 10%), and 3 are too large in size; the changes between them are 71% off (mark 50%), and 24 of 27 go the right way. This missed our marks. A search with twice the effort, from another seed, found a lower form, by over 0.02 J/m², in 3 of 34 films with an ending or moved ions that keep their phase. The largest gain was 0.09 J/m², or 8% of their mean surface energy. The records give the forms so found, but a film with no such start may have missed as much. One-shot gaps are wider than self-consistent ones by 10% in TiO2, 32% in CeO2, and within 5% of them in our other compounds that had both."], "members": [{"member": "n = 1", "r²SCAN+rVV10": 4.08, "one-shot HSE06": 5.41}, {"member": "n = 4", "r²SCAN+rVV10": 2.85, "one-shot HSE06": 4.41}], "agreement": {"margin": 0.05, "one-shot HSE06 against r²SCAN+rVV10": {"on_each_member's_sign": {"agree": 2, "disagree": 0}, "on_each_pair's_order": {"agree": 1, "disagree": 0}, "mean_difference": 1.45, "mean_absolute_difference_as_percent_of_the_mean_size": 41.7, "mean_absolute_difference_in_changes_between_members_as_percent_of_their_mean_size": 18.7}}}, {"quantity": "the crystal's ionisation energy through the film's faces, as their mean, in eV", "methods_and_checks": ["Single points, in VASP unless another code is named, on r²SCAN+rVV10 structures that the learned potential PET-MAD searched, at 0 K with static nuclei. One-shot HSE06 is HSE06's energy and levels on r²SCAN+rVV10's orbitals, without self-consistency. The crystals' ionisation energies in HSE06, one-shot or self-consistent, against 9 from photoemission on oxides and GaN: 7% off on average (our mark is 10%), and 3 are too large in size; the changes between them are 71% off (mark 50%), and 24 of 27 go the right way. This missed our marks. A search with twice the effort, from another seed, found a lower form, by over 0.02 J/m², in 3 of 34 films with an ending or moved ions that keep their phase. The largest gain was 0.09 J/m², or 8% of their mean surface energy. The records give the forms so found, but a film with no such start may have missed as much. One-shot gaps are wider than self-consistent ones by 10% in TiO2, 32% in CeO2, and within 5% of them in our other compounds that had both."], "members": [{"member": "n = 1", "r²SCAN+rVV10": 7.41, "one-shot HSE06": 8.14}, {"member": "n = 4", "r²SCAN+rVV10": 8.87, "one-shot HSE06": 9.6}], "agreement": {"margin": 0.05, "one-shot HSE06 against r²SCAN+rVV10": {"on_each_member's_sign": {"agree": 2, "disagree": 0}, "on_each_pair's_order": {"agree": 1, "disagree": 0}, "mean_difference": 0.73, "mean_absolute_difference_as_percent_of_the_mean_size": 9.0, "mean_absolute_difference_in_changes_between_members_as_percent_of_their_mean_size": 0.0}}}, {"quantity": "the energy of the change from the bare film, against free O2 at 0 K, in eV for each (O added as a peroxide)", "methods_and_checks": ["Single points, in VASP unless another code is named, on r²SCAN+rVV10 structures that the learned potential PET-MAD searched, at 0 K with static nuclei. One-shot HSE06 is HSE06's energy and levels on r²SCAN+rVV10's orbitals, without self-consistency. It hasn't been checked against measurements. A search with twice the effort, from another seed, found a lower form, by over 0.02 J/m², in 3 of 34 films with an ending or moved ions that keep their phase. The largest gain was 0.09 J/m², or 8% of their mean surface energy. The records give the forms so found, but a film with no such start may have missed as much."], "members": [{"member": "n = 1", "r²SCAN+rVV10": 0.161, "r²SCAN": 0.263, "PBEsol": 0.106, "LDA": -0.215, "one-shot HSE06": 0.373}, {"member": "n = 4", "r²SCAN+rVV10": 0.565, "r²SCAN": 0.68, "PBEsol": 0.501, "LDA": 0.188, "one-shot HSE06": 0.819}], "agreement": {"margin": 0.03, "all methods": {"on_each_member's_sign": {"agree": 1, "disagree": 1}, "on_each_pair's_order": {"agree": 1, "disagree": 0}}, "r²SCAN against r²SCAN+rVV10": {"on_each_member's_sign": {"agree": 2, "disagree": 0}, "on_each_pair's_order": {"agree": 1, "disagree": 0}, "mean_difference": 0.109, "mean_absolute_difference_as_percent_of_the_mean_size": 29.9, "mean_absolute_difference_in_changes_between_members_as_percent_of_their_mean_size": 3.2}, "PBEsol against r²SCAN+rVV10": {"on_each_member's_sign": {"agree": 2, "disagree": 0}, "on_each_pair's_order": {"agree": 1, "disagree": 0}, "mean_difference": -0.0595, "mean_absolute_difference_as_percent_of_the_mean_size": 16.4, "mean_absolute_difference_in_changes_between_members_as_percent_of_their_mean_size": 2.2}, "LDA against r²SCAN+rVV10": {"on_each_member's_sign": {"agree": 1, "disagree": 1}, "on_each_pair's_order": {"agree": 1, "disagree": 0}, "mean_difference": -0.376, "mean_absolute_difference_as_percent_of_the_mean_size": 103.7, "mean_absolute_difference_in_changes_between_members_as_percent_of_their_mean_size": 0.2}, "one-shot HSE06 against r²SCAN+rVV10": {"on_each_member's_sign": {"agree": 2, "disagree": 0}, "on_each_pair's_order": {"agree": 1, "disagree": 0}, "mean_difference": 0.233, "mean_absolute_difference_as_percent_of_the_mean_size": 64.2, "mean_absolute_difference_in_changes_between_members_as_percent_of_their_mean_size": 10.4}}}, {"quantity": "the mean surface stress, in N/m", "methods_and_checks": ["Single points, in VASP unless another code is named, on r²SCAN+rVV10 structures that the learned potential PET-MAD searched, at 0 K with static nuclei. One-shot HSE06 is HSE06's energy and levels on r²SCAN+rVV10's orbitals, without self-consistency. It hasn't been checked against measurements. A search with twice the effort, from another seed, found a lower form, by over 0.02 J/m², in 3 of 34 films with an ending or moved ions that keep their phase. The largest gain was 0.09 J/m², or 8% of their mean surface energy. The records give the forms so found, but a film with no such start may have missed as much."], "members": [{"member": "n = 1", "r²SCAN+rVV10": 1.36}, {"member": "n = 4", "r²SCAN+rVV10": -1.89}]}]}